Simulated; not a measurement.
{"material": "amorphous Zr₆₂Ba₃₈ oxide", "family": "amorphous high-κ oxides", "design": {"base": "Zr", "second": "Ba", "second_percent": 38, "third": null, "third_percent": 0, "fourth": null, "fourth_percent": 0, "nitrogen": 0}, "nominal_atomic_percent": {"Ba": 14.5, "O": 61.83, "Zr": 23.66}, "method": "One cell of this glass, which learned potentials quenched from the melt and DFT then relaxed. One cell's values scatter about the glass's. Springs kept the hot anions from pairing. So fast a quench leaves more disorder than a real glass has, and the composition may really crystallise or unmix. VASP then calculated the cells in r²SCAN+rVV10 at one k-point, without spin. A learned potential proposes how the ions follow a strain or a field, and directions in which it slides are pinned. That can leave one cell's modulus a fifth too high. The moduli are Voigt's averages, an upper bound. Neighbours are counted within 1.32 times the cation's usual distance to its three nearest anions, and their means are over the cations. The mean bond length averages each kind of bond's median. The formation energy is from the elements' crystals and molecules, with no correction. The electrons' responses are plain r²SCAN's. The spectrum is of independent electrons on a finer mesh, with the empty bands raised by HSE06's shift. Tauc's line is fitted where α is 30,000 to 200,000 per cm, and no gap is given where it ends well below the cells' lowest transitions. The index is at 633 nm, from ε∞ in a finite field, with that spectrum's dispersion.", "check_against_measurements": {"summary": "Against measurements on dense films and bulk glasses of oxides and oxynitrides, this method's mean error, and its root-mean-square error in a change, were: density 1% low and 5% (45 cases); Young's modulus 18% low and 21% (29 cases); index 1% high and 3% (34 cases); dielectric constant κ 3% low and 37% (76 cases); Tauc gap 13% low and 23% (31 cases, and 1 with no value). Over amorphous materials of all sorts, they were 1% high and 2% for 50 bond lengths, and 1% high and 13% for 53 coordination numbers. No formation energy or thermal conductivity was compared.", "properties": {"density": {"bar": "met", "least_change_taken_as_resolved": "12%"}, "Young's modulus": {"bar": "missed, with an error in a change of 21% (23% among films), against a bar of 11% and 64% for predicting no change", "least_change_taken_as_resolved": "26%"}, "refractive index": {"bar": "missed, with an error in a change of 4.1% among films, against a bar of 3.5% and 19% for predicting no change", "least_change_taken_as_resolved": "7%"}, "dielectric constant κ": {"bar": "missed, with an error in a change of 37% (45% among films), against a bar of 15% and 90% for predicting no change", "least_change_taken_as_resolved": "57%"}, "Tauc gap": {"bar": "missed, with an error in a change of 23%, against a bar of 9% and 39% for predicting no change", "least_change_taken_as_resolved": "26%"}, "mean bond length": {"bar": "missed, with an error in a change of 2.7% among films, against a bar of 2% and 22% for predicting no change", "least_change_taken_as_resolved": "4%"}, "mean coordination number": {"bar": "missed, with an error in a change of 13% (15% among films), against a bar of 10% and 69% for predicting no change", "least_change_taken_as_resolved": "17%"}}}, "known_limit": "In the comparison with measurements, five of nine films with much La or Zr had a calculated κ of 1.6 to 1.8 times the measured one, though two of LaLuO₃ had a third too little. So a rise in κ that comes from adding either may not be real.", "atoms_in_the_cell": {"Ba": 15, "O": 63, "Zr": 24}, "density_g_per_cm3": 5.058, "youngs_modulus_gpa": 61.467, "mean_coordination": 6.179, "mean_bond_length_angstrom": 2.372, "formation_energy_ev_per_atom": -3.497, "static_dielectric_constant": 15.128, "refractive_index": 1.948, "tauc_gap_ev": 5.365, "bulk_modulus_gpa": 63.06, "shear_modulus_gpa": 22.978, "electronic_dielectric_constant": 3.679, "hse06_gap_between_levels_at_gamma_ev": 4.981, "failures": [], "structure_from_the_learned_potential": {"cubic_cell_side_angstrom": 12.03, "positions_angstrom": {"Ba": [[2.428, 4.285, 5.598], [2.751, 4.254, 1.114], [7.454, 0.629, 9.379], [3.794, 7.512, 10.914], [1.344, 0.859, 6.354], [10.052, 0.743, 4.73], [6.166, 7.207, 6.427], [9.827, 11.597, 0.679], [7.378, 8.715, 10.083], [9.073, 7.515, 3.798], [11.684, 6.785, 11.108], [6.796, 10.609, 4.508], [6.525, 3.614, 5.333], [5.662, 4.188, 10.155], [0.984, 9.743, 2.223]], "O": [[7.543, 0.328, 1.991], [2.687, 8.646, 3.93], [8.302, 9.072, 5.821], [10.574, 7.354, 6.034], [4.277, 6.653, 1.713], [5.381, 9.149, 0.368], [10.315, 0.759, 10.17], [0.449, 11.823, 11.794], [8.942, 3.018, 8.843], [6.352, 1.846, 7.244], [8.479, 5.267, 5.841], [11.242, 10.126, 6.947], [4.595, 11.143, 3.482], [5.448, 2.197, 3.124], [8.503, 7.222, 8.173], [9.387, 7.617, 11.666], [1.351, 8.779, 11.792], [5.166, 8.293, 8.704], [1.519, 7.507, 6.759], [1.98, 11.628, 3.99], [4.481, 5.7, 5.06], [4.814, 9.554, 6.05], [0.205, 5.221, 1.379], [3.184, 2.784, 7.702], [8.839, 2.799, 4.66], [6.561, 4.93, 7.812], [11.38, 2.731, 6.13], [2.484, 9.194, 9.156], [7.643, 10.911, 11.416], [0.626, 2.549, 1.017], [5.143, 11.411, 8.348], [11.554, 7.862, 2.941], [3.965, 0.717, 5.722], [10.202, 0.857, 7.392], [9.085, 10.214, 8.679], [11.428, 2.533, 3.331], [11.568, 7.78, 8.542], [8.327, 5.063, 10.274], [2.084, 2.281, 10.952], [3.283, 11.367, 10.972], [7.373, 9.415, 2.188], [2.842, 1.068, 1.691], [0.575, 1.862, 8.86], [7.625, 6.436, 1.988], [4.825, 2.881, 0.345], [0.095, 5.343, 5.221], [3.047, 4.886, 10.324], [5.63, 7.924, 3.684], [2.168, 5.714, 3.333], [2.191, 2.228, 4.019], [5.326, 0.372, 0.601], [9.492, 4.537, 0.53], [6.373, 6.687, 11.668], [10.372, 5.048, 3.288], [11.253, 3.534, 10.288], [2.352, 10.395, 6.731], [0.421, 10.768, 9.143], [4.704, 1.7, 9.774], [10.43, 4.744, 7.441], [10.317, 2.106, 0.367], [7.521, 2.404, 11.615], [11.554, 11.874, 2.682], [1.004, 4.725, 8.076]], "Zr": [[4.147, 9.776, 7.967], [4.63, 1.244, 7.64], [10.618, 11.444, 8.628], [0.182, 6.094, 3.273], [10.897, 2.765, 8.111], [0.914, 1.275, 2.624], [0.919, 9.164, 7.705], [6.492, 10.748, 0.923], [6.078, 7.701, 1.691], [0.046, 1.703, 11.114], [8.268, 6.127, 0.098], [2.091, 3.52, 9.218], [10.974, 3.639, 1.699], [10.13, 4.193, 5.189], [1.591, 10.442, 10.76], [9.636, 8.655, 7.193], [3.29, 10.284, 4.835], [8.454, 5.186, 8.089], [6.392, 1.905, 1.283], [11.983, 6.275, 7.084], [3.829, 1.029, 3.524], [3.778, 1.217, 11.512], [3.813, 6.935, 3.668], [9.265, 3.25, 10.917]]}}, "structure_relaxed_by_dft": {"cubic_cell_side_angstrom": 11.995, "positions_angstrom": {"Ba": [[2.447, 4.322, 5.566], [2.721, 4.262, 1.137], [7.534, 0.613, 9.222], [3.797, 7.443, 10.857], [1.296, 0.866, 6.312], [9.991, 0.681, 4.8], [6.18, 7.263, 6.413], [9.774, 11.484, 0.697], [7.439, 8.671, 10.029], [9.044, 7.443, 3.785], [11.707, 6.706, 11.083], [6.803, 10.513, 4.338], [6.487, 3.653, 5.286], [5.655, 4.161, 10.099], [0.995, 9.7, 2.285]], "O": [[7.468, 0.307, 1.939], [2.718, 8.684, 3.996], [8.349, 9.07, 5.762], [10.648, 7.34, 5.995], [4.268, 6.657, 1.697], [5.316, 9.126, 0.32], [10.269, 0.658, 10.219], [0.494, 11.758, 11.848], [8.952, 3.028, 8.802], [6.236, 2.033, 7.343], [8.468, 5.262, 5.805], [11.305, 10.115, 6.935], [4.575, 11.123, 3.396], [5.425, 2.235, 3.061], [8.517, 7.223, 8.1], [9.426, 7.592, 11.655], [1.435, 8.692, 11.825], [5.216, 8.334, 8.694], [1.596, 7.4, 6.814], [1.974, 11.638, 3.969], [4.52, 5.733, 5.015], [4.861, 9.617, 6.083], [0.176, 5.177, 1.389], [2.974, 2.636, 7.417], [8.797, 2.751, 4.7], [6.526, 5.0, 7.78], [11.378, 2.71, 6.131], [2.528, 9.152, 9.163], [7.6, 10.899, 11.293], [0.556, 2.517, 1.082], [5.146, 11.493, 8.41], [11.49, 7.831, 2.907], [4.019, 0.632, 5.642], [10.186, 0.892, 7.439], [9.087, 10.201, 8.604], [11.366, 2.503, 3.391], [11.553, 7.701, 8.52], [8.336, 5.08, 10.232], [1.966, 2.366, 11.049], [3.29, 11.382, 10.857], [7.393, 9.384, 2.047], [2.819, 1.078, 1.634], [0.573, 1.737, 8.917], [7.591, 6.395, 1.987], [4.781, 2.886, 0.301], [0.107, 5.288, 5.209], [3.067, 4.841, 10.21], [5.638, 7.994, 3.647], [2.162, 5.773, 3.313], [2.215, 2.261, 3.97], [5.292, 0.396, 0.491], [9.394, 4.482, 0.575], [6.38, 6.691, 11.621], [10.313, 5.024, 3.297], [11.192, 3.491, 10.306], [2.378, 10.39, 6.776], [0.353, 10.527, 9.264], [4.164, 1.972, 9.628], [10.398, 4.75, 7.405], [10.221, 2.067, 0.4], [7.44, 2.374, 11.473], [11.477, 11.807, 2.736], [0.925, 4.52, 8.103]], "Zr": [[4.178, 9.824, 8.002], [4.537, 1.274, 7.585], [10.641, 11.401, 8.626], [0.167, 6.07, 3.273], [10.949, 2.82, 8.126], [0.881, 1.248, 2.658], [0.977, 9.088, 7.727], [6.43, 10.725, 0.815], [6.068, 7.693, 1.643], [11.987, 1.669, 11.148], [8.269, 6.119, 0.102], [2.211, 3.328, 9.208], [10.891, 3.598, 1.74], [10.119, 4.14, 5.186], [1.619, 10.368, 10.802], [9.685, 8.636, 7.133], [3.335, 10.345, 4.872], [8.431, 5.189, 8.046], [6.367, 1.905, 1.218], [11.995, 6.188, 7.105], [3.834, 1.049, 3.472], [3.634, 1.246, 11.539], [3.819, 6.98, 3.654], [9.206, 3.237, 10.889]]}}, "run_times": ["melt and quench on the learned potential PET-MAD-S 1.6 (with VASP's single points, to correct its pressure), 6 runs (100 to 102 atoms): 8,282 to 8,746 s each on 4 vCPUs (AMD EPYC).", "r²SCAN+rVV10 relaxation in VASP, 6 runs (100 to 102 atoms): 699 to 2,907 s each on 16 vCPUs (AMD EPYC, Intel Xeon).", "r²SCAN response to a field in VASP, 4 runs (100 to 102 atoms): 1,677 to 3,424 s each on 16 vCPUs (AMD EPYC, Intel Xeon).", "r²SCAN+rVV10 force constants in VASP, 4 runs (100 to 102 atoms): 740 to 1,029 s each on 16 vCPUs (AMD EPYC, Intel Xeon).", "r²SCAN+rVV10 elastic constants in VASP, 6 runs (100 to 102 atoms): 1,202 to 2,801 s each on 16 vCPUs (AMD EPYC, Intel Xeon).", "HSE06 levels in VASP, 4 runs (100 to 102 atoms): 238 to 634 s each on 16 vCPUs (AMD EPYC).", "r²SCAN optical spectrum in VASP, 4 runs (100 to 102 atoms): 773 to 1,175 s each on 16 vCPUs (AMD EPYC, Intel Xeon)."]}